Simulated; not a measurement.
{"material": "amorphous Ga₀.₉Hf₀.₁O₁.₅₅ on InP", "family": "amorphous insulators on silicon, germanium and other cubic channels", "design": {"channel": "InP", "host": "Ga", "guest": "Hf", "share": 0.1, "nitrogen": 0}, "what": "one periodic stack of amorphous Ga₀.₉Hf₀.₁O₁.₅₅ and InP(001), with two interfaces", "formula": "Ga58Hf6In48O111P40", "method": "A stack is periodic, with two abrupt interfaces on InP(001), and has no native oxide, interlayer, hydrogen or fixed charge. Both of the channel's faces end in In. The insulator has just enough extra anions to take the electrons of the faces' cut bonds. The insulator was melted and quenched between the faces by the learned potential PET-MAD, with every mass set to 25 u, under restraints that keep the channel whole, its back bonds free of anions, the anions apart and the film unpolarised. Then r²SCAN relaxed it for up to about eight steps at one k-point, with the channel's inner planes held, and lined up the two sides by the potentials at their atoms. The insulator's edges are medians over 6 cells of the glass alone, which PET-MAD quenched and r²SCAN relaxed. They are from PBE0 with 1/ε∞ of exact exchange, in one snapshot of PET-MAD's zero-point and 300 K vibrations. The channel's edges are HSE06's at r²SCAN's lattice, with the valence edge raised as spin–orbit coupling raises r²SCAN's. The code is our DFT code, but for the channel's lattice and spin–orbit shift and the glass's ε∞, which are VASP's.", "check_against_measurements": {"summary": "This method failed its check, against internal photoemission from one group on 12 channels and photoemission from seven groups on silicon. Between channels, a change in the insulator's conduction edge over the channel's valence edge was 0.68 eV off (root mean square), where 0.5 was allowed and predicting no change gives 0.70. A change of insulator was 0.69 eV off for electrons, against 0.64, and 0.87 for holes, against 0.92. Without silica, both were about twice as far off as predicting no change. Against internal photoemission, the conduction edges of insulators other than silica lay 0.5 eV too low on silicon, on average, and 0.5 eV too high on germanium. Barriers for holes were 0.7 eV too high on average, and Al₂O₃'s and HfO₂'s on silicon 0.9 to 2.3 eV too high. Nine of the alloy channels weren't compared, SiGe among them. The channel's gap, which the barrier for electrons subtracts, is unchecked, as are the density, the permittivity and the bonds.", "properties": {}}, "caveats": ["The potential feels no long-range field, and it sets where the ions near the interface end up, and so the interface's dipole. Melting eight pairs again in r²SCAN moved their mean barriers by up to 0.7 eV, and the standard errors leave that out.", "A stack has a gap if r²SCAN gives it over 0.3 eV at its one k-point. The others are averaged in, and the mean is unsound if they are the majority.", "By our own rule, a cell is partly crystallised if its cations' strongest Bragg peak is over half a perfect crystal's. Glassy ones have 0.15 to 0.4 of it, and some lie between.", "The hybrid's gaps of these glasses can miss those of real films by about 2 eV either way. Silica's is 9.9 eV against a measured 8.9 (Afanas'ev and Stesmans, 2000)."], "this_stack": {"electron_barrier_ev": 0.649, "hole_barrier_ev": 2.893, "r2scan_gap_at_one_k_point_ev": 1.402}, "mean_of_all_stacks": {"electron_barrier_ev": 0.848, "hole_barrier_ev": 2.694, "percent_with_a_gap": 100.0}, "partly_crystallised": false, "strongest_bragg_peak_of_the_cations": 0.162, "mean_atom_of_the_channel_faces": {"bonds_to_insulator_anions": 2.5, "bonds_to_insulator_cations": 0.312, "bonds_along_the_face": 0.0, "share_with_under_four_bonds": 0.0}, "largest_force_left_ev_angstrom": 0.087, "quench_ps": 14.4, "structure_from_learned_potential": {"lattice_angstrom": [[11.81, 0.0, 0.0], [0.0, 11.81, 0.0], [0.0, 0.0, 32.922]], "sites_fractional": [["In", 0.9784, 0.9705, 0.449], ["In", 0.2828, 0.2813, 0.4365], ["In", 0.0178, 0.5007, 0.4493], ["In", 0.2399, 0.7504, 0.4641], ["In", 0.5003, 0.0257, 0.4525], ["In", 0.7244, 0.2385, 0.4596], ["In", 0.508, 0.5144, 0.4475], ["In", 0.7555, 0.7392, 0.4388], ["P", 0.1275, 0.38, 0.399], ["P", 0.387, 0.1291, 0.399], ["P", 0.1327, 0.876, 0.4057], ["P", 0.3706, 0.6398, 0.4092], ["P", 0.6286, 0.3734, 0.406], ["P", 0.8631, 0.1238, 0.411], ["P", 0.6203, 0.884, 0.4082], ["P", 0.8861, 0.6157, 0.3971], ["In", 0.9943, 0.2458, 0.3607], ["In", 0.2499, 0.0001, 0.3593], ["In", 0.0072, 0.7548, 0.3589], ["In", 0.2568, 0.5117, 0.359], ["In", 0.5096, 0.2575, 0.3571], ["In", 0.7477, 0.002, 0.3604], ["In", 0.4984, 0.7548, 0.3612], ["In", 0.7504, 0.4967, 0.3582], ["P", 0.125, 0.125, 0.3139], ["P", 0.375, 0.375, 0.3139], ["P", 0.125, 0.625, 0.3139], ["P", 0.375, 0.875, 0.3139], ["P", 0.625, 0.125, 0.3139], ["P", 0.875, 0.375, 0.3139], ["P", 0.625, 0.625, 0.3139], ["P", 0.875, 0.875, 0.3139], ["In", 0.0, 0.0, 0.269], ["In", 0.25, 0.25, 0.269], ["In", 0.0, 0.5, 0.269], ["In", 0.25, 0.75, 0.269], ["In", 0.5, 0.0, 0.269], ["In", 0.75, 0.25, 0.269], ["In", 0.5, 0.5, 0.269], ["In", 0.75, 0.75, 0.269], ["P", 0.125, 0.375, 0.2242], ["P", 0.375, 0.125, 0.2242], ["P", 0.125, 0.875, 0.2242], ["P", 0.375, 0.625, 0.2242], ["P", 0.625, 0.375, 0.2242], ["P", 0.875, 0.125, 0.2242], ["P", 0.625, 0.875, 0.2242], ["P", 0.875, 0.625, 0.2242], ["In", 0.0, 0.25, 0.1794], ["In", 0.25, 0.0, 0.1794], ["In", 0.0, 0.75, 0.1794], ["In", 0.25, 0.5, 0.1794], ["In", 0.5, 0.25, 0.1794], ["In", 0.75, 0.0, 0.1794], ["In", 0.5, 0.75, 0.1794], ["In", 0.75, 0.5, 0.1794], ["P", 0.125, 0.125, 0.1345], ["P", 0.375, 0.375, 0.1345], ["P", 0.125, 0.625, 0.1345], ["P", 0.375, 0.875, 0.1345], ["P", 0.625, 0.125, 0.1345], ["P", 0.875, 0.375, 0.1345], ["P", 0.625, 0.625, 0.1345], ["P", 0.875, 0.875, 0.1345], ["In", 0.0038, 0.9998, 0.0872], ["In", 0.2525, 0.2492, 0.0869], ["In", 0.0013, 0.4995, 0.0901], ["In", 0.2501, 0.7556, 0.0865], ["In", 0.4987, 0.9959, 0.0882], ["In", 0.7528, 0.2477, 0.0902], ["In", 0.4979, 0.5002, 0.0888], ["In", 0.749, 0.7533, 0.0892], ["P", 0.1236, 0.3803, 0.0421], ["P", 0.3744, 0.118, 0.0414], ["P", 0.1314, 0.8837, 0.0378], ["P", 0.3863, 0.636, 0.043], ["P", 0.6262, 0.3703, 0.0467], ["P", 0.8806, 0.1329, 0.0443], ["P", 0.6312, 0.8816, 0.0429], ["P", 0.8856, 0.6324, 0.0474], ["In", 0.9916, 0.2674, 0.9966], ["In", 0.2321, 0.0344, 0.9888], ["In", 0.0034, 0.7532, 0.9963], ["In", 0.2646, 0.4993, 0.0026], ["In", 0.5211, 0.2286, 0.0009], ["In", 0.7737, 0.0004, 0.9972], ["In", 0.5303, 0.7443, 0.9954], ["In", 0.7492, 0.5084, 0.0093], ["Ga", 0.2893, 0.3136, 0.7542], ["Hf", 0.8617, 0.4546, 0.6932], ["O", 0.0852, 0.2451, 0.6608], ["O", 0.3028, 0.4992, 0.8496], ["O", 0.1383, 0.8352, 0.6489], ["O", 0.7262, 0.4068, 0.5719], ["O", 0.3205, 0.5255, 0.9395], ["O", 0.0774, 0.6938, 0.7374], ["Ga", 0.9275, 0.7381, 0.7432], ["Ga", 0.2209, 0.7599, 0.7464], ["Ga", 0.0219, 0.9718, 0.8404], ["O", 0.2707, 0.6985, 0.7952], ["O", 0.0527, 0.093, 0.8736], ["O", 0.8037, 0.3581, 0.4988], ["Ga", 0.0124, 0.0827, 0.5543], ["O", 0.2752, 0.3347, 0.5459], ["O", 0.5559, 0.3921, 0.6429], ["Ga", 0.3168, 0.1541, 0.8984], ["O", 0.6007, 0.8587, 0.8426], ["O", 0.8572, 0.0508, 0.9343], ["Ga", 0.8008, 0.2185, 0.7518], ["O", 0.9431, 0.6883, 0.9397], ["O", 0.3372, 0.2773, 0.6264], ["Ga", 0.4912, 0.813, 0.6209], ["Ga", 0.609, 0.5069, 0.6815], ["O", 0.6534, 0.176, 0.5892], ["Ga", 0.4071, 0.3873, 0.9398], ["Hf", 0.7182, 0.516, 0.5131], ["O", 0.6447, 0.2266, 0.758], ["Ga", 0.4056, 0.1669, 0.8195], ["Ga", 0.8011, 0.5144, 0.6023], ["Ga", 0.8344, 0.5467, 0.7821], ["Ga", 0.1343, 0.8282, 0.5584], ["O", 0.504, 0.0603, 0.7995], ["Ga", 0.7658, 0.3392, 0.8369], ["Ga", 0.3785, 0.6241, 0.6665], ["Ga", 0.965, 0.7039, 0.4962], ["O", 0.0599, 0.051, 0.7014], ["O", 0.8595, 0.0498, 0.5617], ["O", 0.6565, 0.6218, 0.4691], ["Ga", 0.9996, 0.7768, 0.6475], ["O", 0.0399, 0.9431, 0.5797], ["O", 0.1634, 0.8758, 0.5031], ["O", 0.0814, 0.1143, 0.9726], ["Ga", 0.1197, 0.5933, 0.695], ["Ga", 0.2849, 0.4056, 0.5978], ["O", 0.0067, 0.6351, 0.8579], ["O", 0.4101, 0.7768, 0.9475], ["O", 0.8369, 0.09, 0.7214], ["Ga", 0.4621, 0.5244, 0.8571], ["Ga", 0.4158, 0.3963, 0.5248], ["O", 0.8646, 0.5915, 0.7294], ["O", 0.9882, 0.76, 0.546], ["O", 0.969, 0.466, 0.7962], ["O", 0.8981, 0.2961, 0.7179], ["Hf", 0.77, 0.7412, 0.9396], ["O", 0.8462, 0.8472, 0.98], ["O", 0.0576, 0.3782, 0.4975], ["O", 0.1844, 0.1088, 0.5547], ["O", 0.7208, 0.4554, 0.7997], ["Ga", 0.396, 0.8817, 0.5355], ["Ga", 0.2333, 0.2095, 0.661], ["Ga", 0.0683, 0.5648, 0.5929], ["O", 0.9028, 0.414, 0.6361], ["Ga", 0.9529, 0.1625, 0.686], ["Ga", 0.2421, 0.7931, 0.8427], ["O", 0.4843, 0.6619, 0.8778], ["O", 0.7572, 0.8547, 0.5379], ["O", 0.4159, 0.2889, 0.7846], ["O", 0.936, 0.5091, 0.5673], ["O", 0.3212, 0.2603, 0.7036], ["O", 0.6703, 0.6356, 0.973], ["O", 0.7701, 0.7132, 0.8811], ["Ga", 0.9339, 0.3805, 0.531], ["O", 0.7456, 0.992, 0.6408], ["O", 0.0882, 0.4862, 0.9036], ["Ga", 0.0605, 0.982, 0.7527], ["O", 0.9309, 0.8928, 0.7601], ["Ga", 0.5632, 0.2789, 0.8886], ["Ga", 0.4145, 0.3612, 0.6704], ["Ga", 0.2029, 0.0313, 0.5008], ["O", 0.5056, 0.2605, 0.9408], ["O", 0.0412, 0.075, 0.7966], ["O", 0.5576, 0.4631, 0.5069], ["O", 0.2355, 0.4648, 0.7601], ["O", 0.0367, 0.0635, 0.4983], ["O", 0.8217, 0.2182, 0.8078], ["Ga", 0.0009, 0.4713, 0.8539], ["O", 0.7217, 0.618, 0.5619], ["O", 0.2641, 0.6617, 0.7028], ["O", 0.1283, 0.4238, 0.6041], ["O", 0.6118, 0.2873, 0.8324], ["O", 0.1555, 0.6614, 0.9663], ["O", 0.896, 0.1846, 0.634], ["Ga", 0.6085, 0.3305, 0.5945], ["O", 0.747, 0.55, 0.6541], ["O", 0.0394, 0.6224, 0.6461], ["Ga", 0.8888, 0.73, 0.8476], ["O", 0.353, 0.7312, 0.5175], ["O", 0.4571, 0.1696, 0.8723], ["Ga", 0.723, 0.1156, 0.919], ["O", 0.3656, 0.9667, 0.4887], ["Ga", 0.7371, 0.934, 0.844], ["O", 0.8584, 0.423, 0.8717], ["O", 0.7239, 0.9992, 0.7918], ["O", 0.3785, 0.5057, 0.5665], ["O", 0.255, 0.0591, 0.6453], ["O", 0.3801, 0.8706, 0.8483], ["O", 0.6887, 0.0694, 0.8662], ["O", 0.4759, 0.5151, 0.8], ["O", 0.0091, 0.2549, 0.5613], ["O", 0.8504, 0.4055, 0.9744], ["Ga", 0.0728, 0.6418, 0.9127], ["Hf", 0.7553, 0.8404, 0.6573], ["O", 0.1042, 0.3424, 0.846], ["O", 0.3253, 0.4838, 0.6521], ["O", 0.7253, 0.2706, 0.902], ["O", 0.8509, 0.6982, 0.7943], ["O", 0.2987, 0.0371, 0.9315], ["O", 0.6521, 0.1037, 0.9687], ["O", 0.5192, 0.8262, 0.5646], ["Hf", 0.5022, 0.8134, 0.8931], ["O", 0.0978, 0.6458, 0.4729], ["Ga", 0.0083, 0.3105, 0.6175], ["Ga", 0.1715, 0.9578, 0.6771], ["Ga", 0.2922, 0.6799, 0.9374], ["O", 0.5963, 0.1338, 0.4927], ["O", 0.8766, 0.8019, 0.6145], ["Ga", 0.5439, 0.1446, 0.5476], ["O", 0.28, 0.8913, 0.5753], ["Ga", 0.1165, 0.1954, 0.8243], ["O", 0.3901, 0.3737, 0.9951], ["O", 0.4988, 0.293, 0.5565], ["O", 0.882, 0.5691, 0.4901], ["O", 0.4335, 0.0459, 0.5644], ["Ga", 0.8483, 0.3556, 0.923], ["O", 0.9731, 0.2681, 0.932], ["O", 0.7006, 0.4326, 0.7204], ["Hf", 0.575, 0.3845, 0.7673], ["O", 0.2855, 0.305, 0.9125], ["O", 0.3762, 0.3965, 0.4696], ["O", 0.1729, 0.6682, 0.5725], ["O", 0.1206, 0.8659, 0.8221], ["Ga", 0.8905, 0.8815, 0.5645], ["O", 0.4584, 0.8236, 0.7601], ["Ga", 0.9976, 0.1141, 0.925], ["O", 0.8992, 0.7947, 0.6903], ["Ga", 0.2099, 0.4091, 0.8826], ["Ga", 0.6681, 0.7642, 0.5657], ["O", 0.691, 0.8551, 0.7167], ["O", 0.4699, 0.8769, 0.6696], ["O", 0.1429, 0.2666, 0.7693], ["O", 0.196, 0.9106, 0.7333], ["O", 0.8966, 0.8198, 0.4661], ["Ga", 0.5339, 0.8075, 0.7133], ["O", 0.2198, 0.1803, 0.482], ["O", 0.3863, 0.6977, 0.6168], ["O", 0.5234, 0.6453, 0.6898], ["Ga", 0.7848, 0.1049, 0.6066], ["Ga", 0.4868, 0.9033, 0.8057], ["Ga", 0.3189, 0.5488, 0.7958], ["O", 0.4842, 0.4236, 0.7172], ["O", 0.2088, 0.7216, 0.8915], ["Ga", 0.2922, 0.0444, 0.5898], ["Ga", 0.6514, 0.1358, 0.8099], ["O", 0.6425, 0.7622, 0.6226], ["O", 0.8877, 0.8918, 0.8508], ["O", 0.0468, 0.4615, 0.7092], ["Ga", 0.0785, 0.4104, 0.7612], ["O", 0.261, 0.1491, 0.8406], ["Ga", 0.3298, 0.6521, 0.5657], ["Ga", 0.1545, 0.2685, 0.5236], ["O", 0.6302, 0.84, 0.9319], ["O", 0.5094, 0.426, 0.8945], ["Ga", 0.7904, 0.9555, 0.7447]]}, "structure_after_r2scan": {"lattice_angstrom": [[11.81, 0.0, 0.0], [0.0, 11.81, 0.0], [0.0, 0.0, 32.922]], "sites_fractional": [["In", 0.9717, 0.966, 0.4491], ["In", 0.2792, 0.2738, 0.437], ["In", 0.0132, 0.495, 0.4503], ["In", 0.2344, 0.7447, 0.4643], ["In", 0.4946, 0.0177, 0.4529], ["In", 0.7177, 0.2321, 0.4601], ["In", 0.5034, 0.5086, 0.4488], ["In", 0.7506, 0.735, 0.4409], ["P", 0.1253, 0.3766, 0.4001], ["P", 0.3852, 0.1246, 0.3993], ["P", 0.1295, 0.8732, 0.4068], ["P", 0.368, 0.6367, 0.4102], ["P", 0.6262, 0.3707, 0.407], ["P", 0.8595, 0.1213, 0.4116], ["P", 0.618, 0.88, 0.409], ["P", 0.8831, 0.6136, 0.3987], ["In", 0.9925, 0.244, 0.3608], ["In", 0.2467, 0.9968, 0.3593], ["In", 0.0041, 0.7517, 0.3592], ["In", 0.2545, 0.5088, 0.3595], ["In", 0.5077, 0.2553, 0.3574], ["In", 0.7454, 0.9994, 0.3605], ["In", 0.4961, 0.7516, 0.3614], ["In", 0.7488, 0.4949, 0.3586], ["P", 0.125, 0.125, 0.3139], ["P", 0.375, 0.375, 0.3139], ["P", 0.125, 0.625, 0.3139], ["P", 0.375, 0.875, 0.3139], ["P", 0.625, 0.125, 0.3139], ["P", 0.875, 0.375, 0.3139], ["P", 0.625, 0.625, 0.3139], ["P", 0.875, 0.875, 0.3139], ["In", 0.0, 0.0, 0.269], ["In", 0.25, 0.25, 0.269], ["In", 0.0, 0.5, 0.269], ["In", 0.25, 0.75, 0.269], ["In", 0.5, 0.0, 0.269], ["In", 0.75, 0.25, 0.269], ["In", 0.5, 0.5, 0.269], ["In", 0.75, 0.75, 0.269], ["P", 0.125, 0.375, 0.2242], ["P", 0.375, 0.125, 0.2242], ["P", 0.125, 0.875, 0.2242], ["P", 0.375, 0.625, 0.2242], ["P", 0.625, 0.375, 0.2242], ["P", 0.875, 0.125, 0.2242], ["P", 0.625, 0.875, 0.2242], ["P", 0.875, 0.625, 0.2242], ["In", 0.0, 0.25, 0.1794], ["In", 0.25, 0.0, 0.1794], ["In", 0.0, 0.75, 0.1794], ["In", 0.25, 0.5, 0.1794], ["In", 0.5, 0.25, 0.1794], ["In", 0.75, 0.0, 0.1794], ["In", 0.5, 0.75, 0.1794], ["In", 0.75, 0.5, 0.1794], ["P", 0.125, 0.125, 0.1345], ["P", 0.375, 0.375, 0.1345], ["P", 0.125, 0.625, 0.1345], ["P", 0.375, 0.875, 0.1345], ["P", 0.625, 0.125, 0.1345], ["P", 0.875, 0.375, 0.1345], ["P", 0.625, 0.625, 0.1345], ["P", 0.875, 0.875, 0.1345], ["In", 0.0048, 0.9983, 0.0876], ["In", 0.2534, 0.2464, 0.0872], ["In", 0.0019, 0.4979, 0.0906], ["In", 0.2494, 0.7549, 0.0866], ["In", 0.4982, 0.9959, 0.0886], ["In", 0.7527, 0.2482, 0.0906], ["In", 0.4987, 0.4995, 0.089], ["In", 0.7478, 0.7531, 0.0894], ["P", 0.1216, 0.3755, 0.0425], ["P", 0.3715, 0.1132, 0.0412], ["P", 0.1262, 0.8781, 0.0373], ["P", 0.3874, 0.6365, 0.0429], ["P", 0.6235, 0.3668, 0.0465], ["P", 0.8816, 0.1325, 0.0451], ["P", 0.6275, 0.8789, 0.0432], ["P", 0.8816, 0.6278, 0.0479], ["In", 0.9897, 0.2642, 0.9961], ["In", 0.2277, 0.0262, 0.9894], ["In", 0.9943, 0.7447, 0.9964], ["In", 0.2703, 0.4896, 0.0065], ["In", 0.5219, 0.2209, 0.0013], ["In", 0.7717, 0.9988, 0.0003], ["In", 0.5261, 0.7458, 0.993], ["In", 0.7466, 0.5045, 0.0091], ["Ga", 0.2809, 0.3024, 0.7544], ["Hf", 0.8523, 0.4401, 0.6946], ["O", 0.0758, 0.2327, 0.6618], ["O", 0.2942, 0.4869, 0.8505], ["O", 0.1269, 0.8218, 0.6496], ["O", 0.7167, 0.3965, 0.573], ["O", 0.3052, 0.5138, 0.9413], ["O", 0.067, 0.6798, 0.7378], ["Ga", 0.9168, 0.724, 0.7436], ["Ga", 0.2108, 0.7455, 0.7462], ["Ga", 0.0206, 0.9671, 0.8399], ["O", 0.2599, 0.6838, 0.7952], ["O", 0.0498, 0.0872, 0.8737], ["O", 0.7967, 0.3501, 0.5002], ["Ga", 0.0043, 0.0735, 0.5552], ["O", 0.2664, 0.3267, 0.546], ["O", 0.5469, 0.3781, 0.6438], ["Ga", 0.3068, 0.1436, 0.8984], ["O", 0.5804, 0.8499, 0.845], ["O", 0.8553, 0.0429, 0.9358], ["Ga", 0.794, 0.203, 0.754], ["O", 0.9236, 0.6772, 0.9383], ["O", 0.3267, 0.2644, 0.6266], ["Ga", 0.4817, 0.8024, 0.622], ["Ga", 0.5993, 0.4917, 0.6828], ["O", 0.6447, 0.1655, 0.5897], ["Ga", 0.3974, 0.3757, 0.9406], ["Hf", 0.7132, 0.5086, 0.5143], ["O", 0.6384, 0.2105, 0.7605], ["Ga", 0.3978, 0.1545, 0.8197], ["Ga", 0.7923, 0.502, 0.6037], ["Ga", 0.8231, 0.5343, 0.7834], ["Ga", 0.1275, 0.8189, 0.5599], ["O", 0.4953, 0.047, 0.8005], ["Ga", 0.7562, 0.3241, 0.8384], ["Ga", 0.3699, 0.6106, 0.6671], ["Ga", 0.9607, 0.6975, 0.4971], ["O", 0.0495, 0.0362, 0.7016], ["O", 0.8513, 0.0385, 0.5631], ["O", 0.652, 0.6164, 0.471], ["Ga", 0.9878, 0.7649, 0.6481], ["O", 0.0331, 0.9346, 0.5807], ["O", 0.1585, 0.8674, 0.5052], ["O", 0.0794, 0.1105, 0.9726], ["Ga", 0.1091, 0.5815, 0.6946], ["Ga", 0.276, 0.3941, 0.5981], ["O", 0.9891, 0.6253, 0.8588], ["O", 0.3907, 0.7674, 0.9481], ["O", 0.8292, 0.0744, 0.724], ["Ga", 0.4531, 0.5128, 0.8583], ["Ga", 0.4091, 0.3891, 0.5254], ["O", 0.8522, 0.5779, 0.7306], ["O", 0.981, 0.75, 0.548], ["O", 0.96, 0.4559, 0.7966], ["O", 0.8892, 0.2816, 0.7193], ["Hf", 0.7612, 0.7433, 0.9405], ["O", 0.8376, 0.8428, 0.9808], ["O", 0.0506, 0.3681, 0.4984], ["O", 0.1784, 0.0996, 0.5555], ["O", 0.7111, 0.4408, 0.8011], ["Ga", 0.3888, 0.872, 0.5364], ["Ga", 0.2237, 0.197, 0.6614], ["Ga", 0.0601, 0.5536, 0.5932], ["O", 0.8925, 0.3999, 0.6375], ["Ga", 0.9436, 0.1489, 0.6871], ["Ga", 0.2297, 0.7785, 0.842], ["O", 0.4719, 0.651, 0.8789], ["O", 0.7491, 0.843, 0.5389], ["O", 0.4075, 0.2755, 0.7846], ["O", 0.9278, 0.496, 0.5687], ["O", 0.3108, 0.2481, 0.704], ["O", 0.6678, 0.6314, 0.9729], ["O", 0.7587, 0.7544, 0.8786], ["Ga", 0.9271, 0.3701, 0.5316], ["O", 0.7311, 0.9848, 0.6429], ["O", 0.0764, 0.478, 0.9036], ["Ga", 0.0521, 0.9673, 0.753], ["O", 0.9236, 0.8781, 0.7604], ["Ga", 0.5536, 0.2658, 0.8898], ["Ga", 0.4059, 0.3469, 0.6709], ["Ga", 0.1955, 0.0227, 0.5014], ["O", 0.493, 0.2454, 0.9412], ["O", 0.0381, 0.066, 0.7956], ["O", 0.5512, 0.4582, 0.5087], ["O", 0.2276, 0.4531, 0.7606], ["O", 0.0295, 0.0551, 0.4996], ["O", 0.8154, 0.2036, 0.81], ["Ga", 0.9904, 0.4602, 0.8542], ["O", 0.7157, 0.608, 0.5641], ["O", 0.2537, 0.6488, 0.7026], ["O", 0.1199, 0.4133, 0.6059], ["O", 0.6038, 0.2701, 0.8339], ["O", 0.1362, 0.6613, 0.9646], ["O", 0.8864, 0.1715, 0.6353], ["Ga", 0.5995, 0.3194, 0.595], ["O", 0.737, 0.5351, 0.6556], ["O", 0.0272, 0.6104, 0.6463], ["Ga", 0.8859, 0.7319, 0.8463], ["O", 0.3456, 0.7217, 0.5188], ["O", 0.4472, 0.1577, 0.8726], ["Ga", 0.7201, 0.1045, 0.92], ["O", 0.3604, 0.9576, 0.4897], ["Ga", 0.7275, 0.9062, 0.8497], ["O", 0.8479, 0.4129, 0.8721], ["O", 0.715, 0.9767, 0.7958], ["O", 0.3709, 0.4956, 0.5679], ["O", 0.2463, 0.0467, 0.646], ["O", 0.3635, 0.8597, 0.8486], ["O", 0.6832, 0.0497, 0.8689], ["O", 0.4685, 0.5006, 0.8013], ["O", 0.0004, 0.2442, 0.5626], ["O", 0.845, 0.3968, 0.9749], ["Ga", 0.0575, 0.6331, 0.9128], ["Hf", 0.7445, 0.8327, 0.6588], ["O", 0.0951, 0.3332, 0.8468], ["O", 0.318, 0.4702, 0.6529], ["O", 0.7177, 0.2594, 0.9026], ["O", 0.8397, 0.6864, 0.7952], ["O", 0.2905, 0.0259, 0.9313], ["O", 0.651, 0.0999, 0.9702], ["O", 0.5117, 0.8169, 0.5661], ["Hf", 0.481, 0.8039, 0.894], ["O", 0.0938, 0.639, 0.4748], ["Ga", 0.9993, 0.2988, 0.6185], ["Ga", 0.1625, 0.9448, 0.6771], ["Ga", 0.276, 0.6682, 0.9378], ["O", 0.5898, 0.1259, 0.4934], ["O", 0.8657, 0.7979, 0.6157], ["Ga", 0.5362, 0.1354, 0.5478], ["O", 0.274, 0.8813, 0.577], ["Ga", 0.1093, 0.1876, 0.8242], ["O", 0.393, 0.3675, 0.996], ["O", 0.4897, 0.2833, 0.5569], ["O", 0.8773, 0.5625, 0.4919], ["O", 0.4271, 0.0363, 0.5655], ["Ga", 0.8403, 0.3461, 0.9236], ["O", 0.9669, 0.261, 0.9313], ["O", 0.6917, 0.417, 0.7216], ["Hf", 0.5673, 0.3674, 0.7684], ["O", 0.2752, 0.2945, 0.9134], ["O", 0.3714, 0.3898, 0.4704], ["O", 0.1656, 0.6576, 0.574], ["O", 0.1129, 0.856, 0.8207], ["Ga", 0.8829, 0.8721, 0.565], ["O", 0.4481, 0.8097, 0.7612], ["Ga", 0.9944, 0.1077, 0.9253], ["O", 0.8876, 0.7802, 0.691], ["Ga", 0.1996, 0.4005, 0.884], ["Ga", 0.66, 0.7535, 0.5674], ["O", 0.6814, 0.8422, 0.7184], ["O", 0.461, 0.8636, 0.6713], ["O", 0.1342, 0.2576, 0.7698], ["O", 0.1873, 0.8961, 0.7331], ["O", 0.8928, 0.8154, 0.4682], ["Ga", 0.525, 0.7927, 0.7147], ["O", 0.2131, 0.1706, 0.4819], ["O", 0.3787, 0.6857, 0.618], ["O", 0.5134, 0.6307, 0.6918], ["Ga", 0.7748, 0.0937, 0.6076], ["Ga", 0.4739, 0.8912, 0.8065], ["Ga", 0.312, 0.5354, 0.7964], ["O", 0.4762, 0.4076, 0.7181], ["O", 0.196, 0.7072, 0.8903], ["Ga", 0.2858, 0.0352, 0.5904], ["Ga", 0.6458, 0.1146, 0.813], ["O", 0.6334, 0.7518, 0.6244], ["O", 0.89, 0.8904, 0.8485], ["O", 0.0363, 0.4503, 0.7098], ["Ga", 0.07, 0.4009, 0.7617], ["O", 0.253, 0.1406, 0.8405], ["Ga", 0.3221, 0.6418, 0.5666], ["Ga", 0.1475, 0.258, 0.5234], ["O", 0.6079, 0.8282, 0.9351], ["O", 0.5004, 0.4142, 0.8958], ["Ga", 0.781, 0.9407, 0.7479]]}, "definitions": "The barrier for holes is the channel's valence edge less the insulator's, and that for electrons is the insulator's conduction edge less the channel's. By our own rule, the glass's valence edge passes over one filled level for every 20 anions, which in oxides usually puts it 0.2 to 0.7 eV under the highest, and with nitrogen can put it further. Its conduction edge passes over up to as many empty levels that are spread over fewer than ten atoms.", "run_times": ["r²SCAN and HSE06 on the channel's crystal in our DFT code (8 atoms): 28 s on 16 vCPUs (AMD EPYC).", "melt, quench and vibrations of the glass with PET-MAD, 6 runs (120 atoms): 2,593 to 2,874 s each on 4 vCPUs (AMD EPYC).", "r²SCAN relaxation of the glass in our DFT code, 6 runs (120 atoms): 208 to 909 s each on 16 vCPUs (AMD EPYC, Intel Xeon).", "levels of the glass in our DFT code, once with HSE06 and twice with dielectric-dependent PBE0, 6 runs (120 atoms): 415 to 1,217 s each on 16 vCPUs (AMD EPYC, Intel Xeon).", "melt and quench of the insulator on the channel with PET-MAD, 10 runs (263 atoms): 613 to 1,457 s each on 16 vCPUs (AMD EPYC, Intel Xeon).", "r²SCAN relaxation of the stack in our DFT code, 10 runs (263 atoms): 248 to 883 s each on 16 vCPUs (AMD EPYC, Intel Xeon)."]}